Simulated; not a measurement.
{"formula": "TlI3", "space_group": "Pnma", "property": "electronic permittivity and Born charges", "method": {"name": "HSE06 perturbation theory, with the ions held, on the structure from r²SCAN+rVV10", "program": "dft", "known_error": "In our tests of HSE06 on 19 crystals without moments, the electronic permittivity was typically 2% from the measured one, and at worst 35% too low."}, "notes": ["The indices and the reflectance, at normal incidence, hold well below the gap and above the vibrations, and the polarisability is by Clausius and Mossotti's relation. A single permittivity is a mean over directions, and the single index and the reflectance follow from the mean electronic permittivity. The principal indices are listed lowest first, and the birefringence is their spread.", "Tensors have x along a and y in the plane of a and b, and a Born tensor is that of the atom at its site's listed position, with a row for each direction of the field. An element's sites are numbered in the structure's order.", "The structure's stability wasn't tested in HSE06.", "The values leave out spin–orbit coupling.", "The remaining notes are on the crystal's structure and ground state.", "The gap of a halide in r²SCAN+rVV10 is typically 25 to 35% too narrow, by our tests.", "With spin–orbit coupling a gap in r²SCAN+rVV10 is usually too narrow, so it needn't be nearer the real one than the gap without."], "caution": "Some of these results are doubtful; see the notes after them.", "values": {"electronic_permittivity": 6.29, "refractive_index": 2.51, "principal_refractive_indices": [2.108, 2.528, 2.834], "birefringence": 0.726, "reflectance_below_the_gap": 0.185, "electronic_polarisability_Å3_per_formula_unit": 24.0, "electronic_permittivity_tensor": [[8.03, 0, 0], [0, 4.44, 0], [0, 0, 6.39]], "born_charges_e": [{"site": "Tl", "mean": 2.1, "tensor": [[2.19, 0, -0.98], [0, 2.1, 0], [0.51, 0, 2.01]]}, {"site": "I1", "mean": 0.92, "tensor": [[1.93, 0, -2.89], [0, -0.53, 0], [-2.58, 0, 1.35]]}, {"site": "I2", "mean": -1.89, "tensor": [[-2.63, 0, 0.81], [0, -1.07, 0], [0.84, 0, -1.96]]}, {"site": "I3", "mean": -1.13, "tensor": [[-1.49, 0, -0.2], [0, -0.5, 0], [-0.1, 0, -1.41]]}]}, "structure": {"cell": {"a": 10.451, "b": 6.35, "c": 9.499}, "sites": [["Tl", "4c", 0.1682, 0.25, 0.0251], ["I", "4c", 0.1239, 0.25, 0.5421], ["I", "4c", 0.3497, 0.25, 0.3423], ["I", "4c", 0.4153, 0.25, 0.7633]], "relaxed_in": "r²SCAN+rVV10", "starting_structure": "a calculated one from the Materials Project"}, "ground_state": {"method": "r²SCAN+rVV10", "program": "dft", "energy_above_hull_meV_per_atom": 0, "magnetic_order": "none"}, "notes_on_the_results": {"notes": ["Those differ slightly, which adds to the error of any difference between the runs, and can by itself fail a check.", "The field's first k-mesh was too coarse, so HSE06's response is from a finer one."]}, "run_times": {"this_property": ["HSE06 single point (16 atoms, 12 k-points): 27 s on 16 vCPUs (AMD EPYC).", "HSE06 DFPT permittivity and Born charges with their ground state (16 atoms, 12 k-points): 32 min on 32 vCPUs (Intel Xeon).", "r²SCAN DFPT permittivity and Born charges with their ground state (16 atoms, 12 k-points): 2.4 min on 16 vCPUs (AMD EPYC).", "r²SCAN DFPT permittivity and Born charges with their ground state (16 atoms, 24 k-points, further k-points of its own for the field's response): 20 s on 16 vCPUs (AMD EPYC).", "HSE06 DFPT permittivity and Born charges with their ground state (16 atoms, 45 k-points, further k-points of its own for the field's response): 3.6 min on 32 vCPUs (AMD EPYC).", "Together these used 20 vCPU-hours."]}}